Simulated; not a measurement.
{"formula": "Hf3AlN", "space_group": "Cmcm", "property": "surface energy and work function", "of": {"face": "(0 1 0)", "termination": "half a plane of Al, with 2 Hf at 1.34 Å beneath it as cut"}, "method": {"name": "r²SCAN on a slab", "program": "dft", "known_error": "In our r²SCAN tests, work functions were 0.2 eV too low on average and up to 0.7 (37 faces of 16 crystals), and five elements' mean surface energies within 21% of measurement; compounds' are untested."}, "notes": ["The surface stress is rough: in our test on one face of a metal, it went from 0.8 to 1.9 N/m with the mesh and the thickness.", "The cut leaves half of one plane on each side, and a face that ends in a whole plane can have very different values.", "The cut breaks 34.1 Hf–Al (2.85 to 3.36 Å) and 13.7 Hf–Hf (3.30 Å) bonds per nm², for the two new faces together.", "The slab is bare and stoichiometric. A learned potential (PET-OMat) chose its cut and starting positions, from which r²SCAN relaxed it. A reconstruction may have been missed, and no other thickness was tried.", "The values leave out spin–orbit coupling."], "values": {"surface_energy_J_per_m2": 2.28, "work_function_eV": 3.92, "tensile_surface_stress_averaged_over_directions_N_per_m": 3.0, "outer_atoms_move_out_from_slab_middle_A": {"Al": -0.08}}, "structure": {"cell": {"a": 3.308, "b": 11.345, "c": 8.856}, "sites": [["Hf", "4c", 0, 0.0434, 0.25], ["Hf", "8f", 0, 0.3714, 0.0421], ["Al", "4c", 0, 0.7468, 0.25], ["N", "4a", 0, 0, 0]], "relaxed_in": "r²SCAN", "starting_structure": "a calculated one from the Materials Project", "slab": {"atoms": 30, "thickness_A": 17.0, "surface_cell": {"a": 3.31, "b": 8.86, "gamma": 90.0}}}, "ground_state": {"method": "r²SCAN", "program": "dft", "energy_above_hull_meV_per_atom": 0, "magnetic_order": "none"}, "notes_on_the_results": {"notes": ["Another cut of this face gives 2.24 J/m²."]}, "run_times": {"this_property": ["The learned potential PET-OMat, first guess at the structure, which DFT may not use (10 atoms): 9 s on 4 vCPUs (AMD EPYC).", "The learned potential PET-OMat, screening and relaxations of candidate slabs, 3 runs (at most 112 atoms): from 38 s (1 face) to 2.5 min (14 faces) on 16 vCPUs, summing to 3.8 min.", "r²SCAN relaxation in a fixed cell, 4 runs (cell with vacuum): from 34 s (30 atoms, 55 k-points, 4 steps) to 94 s (20 atoms, 121 k-points, 6 steps) on 16 vCPUs (AMD EPYC), summing to 4.2 min.", "r²SCAN single point, 7 runs: from 30 s (10 atoms, 1,512 k-points) to 1.8 min (20 atoms, 170 k-points, cell with vacuum) on 16 vCPUs (AMD EPYC), summing to 6.5 min.", "Together these used 3.9 vCPU-hours.", "These runs were for 4 cuts of its faces together."]}}